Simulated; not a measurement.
{"formula": "Sc5Mg2Pd2Ag", "space_group": "P4/mbm", "property": "Bader charges", "method": {"name": "r²SCAN, with Bader's analysis of the density", "program": "our DFT code", "known_error": "In our tests on over 100 crystals, our DFT code's and VASP's mean charges of an element differed by 0.01 e in the median, and by about 0.3 e at most, in perchlorates, where our DFT code's match a calculation with all the electrons."}, "notes": ["Sites are numbered by element in the order of the structure's list, and are given only where an element's atoms differ by 0.05 e or more.", "A Bader charge is not an oxidation state: in a salt it's usually smaller, and in an alloy it also counts how the atoms share the space.", "Our own script averages the atoms' charges, and gives any maximum of the density on a bond between two like atoms of a non-metal or metalloid to those atoms.", "Electrons between the atoms, as in an electride, count as an atom's unless the density has a maximum there."], "values": {"mean_charges_e": {"Sc": 1.36, "Mg": 0.61, "Pd": -2.89, "Ag": -2.26}, "charges_of_unlike_sites_e": {"Sc1": 1.41, "Sc2": 1.35}, "mean_basin_volumes_Å3": {"Sc": 14.2, "Mg": 17.2, "Pd": 37.7, "Ag": 35.6}}, "structure": {"cell": {"a": 11.257, "c": 3.413}, "sites": [["Sc", "2c", 0, 0.5, 0.5], ["Sc", "8j", 0.0694, 0.1988, 0.5], ["Mg", "4g", 0.1743, 0.6743, 0], ["Pd", "4g", 0.3686, 0.8686, 0], ["Ag", "2a", 0, 0, 0]], "relaxed_in": "r²SCAN", "starting_structure": "a calculated one from the Alexandria database"}, "ground_state": {"method": "r²SCAN", "program": "our DFT code", "energy_above_hull_meV_per_atom": 43, "magnetic_order": "none"}, "run_times": {"this_property": ["Our DFT code, r²SCAN single point with Bader charges (20 atoms, 224 k-points): 38 s on 16 vCPUs (Intel Xeon)."]}}